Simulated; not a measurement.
{"formula": "LaCuTe2", "space_group": "P2_1/c", "property": "relaxed structure and formation energy", "method": {"name": "r²SCAN+rVV10", "program": "dft"}, "notes": ["A learned potential took the relaxation's first steps, and DFT finished it. No distortion of lower symmetry was looked for, except any that an order of spins or orbitals brings, so the crystal may be unstable against one.", "The hull is built from a list of measured and predicted phases of these elements, in the same method. Most of those were relaxed by a learned potential and then loosely by DFT, which in a few left the potential's cell as it was.", "In our tests the cohesive energies of 22 transition metals missed by 0.4 eV per atom on average, and a compound carries its elements' errors in proportion.", "A label such as Te1 counts that element's sites, in the structure's order.", "The formation energy is relative to double hcp La, fcc Cu and trigonal Te.", "r²SCAN+rVV10 puts Cu's and Ag's filled d levels too high, so such a compound's gap is typically 0.6 to 1.1 eV too narrow, and can close.", "With spin–orbit coupling a gap in r²SCAN+rVV10 is usually too narrow, so it needn't be nearer the real one than the gap without."], "caution": "Some of these results are doubtful; see the notes after them.", "values": {"formation_energy_eV_per_atom": -1.13, "energy_above_hull_meV_per_atom": 102, "cohesive_energy_eV_per_atom": 4.47, "band_gap_eV": 0.18, "gap_is_direct": false, "least_direct_gap_eV": 0.28, "density_g_per_cm3": 6.6, "volume_Å3_per_atom": 28.78, "magnetic_order": "none", "formation_energy_with_spin_orbit_eV_per_atom": -1.122, "band_gap_with_spin_orbit_eV": 0.0, "states_at_fermi_level_with_spin_orbit_per_eV_per_atom": 0.006, "dimensions_of_bonding": 3, "is_polar": false, "nearest_neighbours_Å": {"Cu–Te": 2.54, "La–Te": 3.18}, "neighbours": {"La": "7 Te at 3.18 to 3.44 Å and 1 Cu at 3.56 Å", "Cu": "4 Te at 2.54 to 2.63 Å and 1 La at 3.56 Å [CuTe₄ tetrahedron, angles 98 to 121°]", "Te1": "2 Cu at 2.62 and 2.63 Å (168° apart) and 4 La (1 at 3.25, 2 at 3.30 and 1 at 3.42 Å)", "Te2": "2 Cu at 2.54 and 2.55 Å (117° apart) and 3 La (1 at 3.18, 1 at 3.23 and 1 at 3.44 Å)"}, "lowest_mixture_of_other_formulas": [{"formula": "LaTe2", "space_group": "P4bm", "share_of_atoms": 0.75, "formation_energy_eV_per_atom": -1.642, "structure_is_from": "the Materials Project"}, {"formula": "Cu", "share_of_atoms": 0.25}], "energy_above_that_mixture_meV_per_atom": 102}, "structure": {"cell": {"a": 7.117, "b": 7.858, "c": 8.67, "beta": 108.22}, "sites": [["La", "4e", 0.2224, 0.2056, 0.0545], ["Cu", "4e", 0.2535, 0.7469, 0.3244], ["Te", "4e", 0.0089, 0.004, 0.2811], ["Te", "4e", 0.4386, 0.6911, 0.6214]], "relaxed_in": "r²SCAN+rVV10", "before_relaxation": {"source": "a calculated one from the Alexandria database", "space_group": "P2_1/c", "cell": {"a": 7.078, "b": 8.069, "c": 8.696, "beta": 108.82}, "sites": [["La", "4e", 0.2162, 0.2058, 0.0521], ["Cu", "4e", 0.2549, 0.7341, 0.3242], ["Te", "4e", 0.0184, 0.001, 0.2844], ["Te", "4e", 0.4409, 0.6767, 0.6256]]}}, "notes_on_the_results": {"notes": ["The values with spin–orbit coupling rest on a further run, with no atom moved. All the others leave it out. The states at the Fermi level that it has with the coupling are averaged over about 0.1 eV, and the mesh of k-points doesn't resolve so few.", "With a gap as narrow as this crystal's, r²SCAN+rVV10 can put the wrong valley lowest, as it does in Ge.", "Through its 7 Te, La shares faces with 2 La, edges with 3 La and 5 Cu, and corners with 6 La and 4 Cu. Through its 4 Te, Cu shares edges with 5 La, and corners with 4 La and 4 Cu (Cu–Te–Cu 117 to 168°).", "Another structure of this formula, one built by analogy with a form of LaCuSe₂, in space group P2_1/c too but with its atoms arranged differently, lies 56 meV per atom below the crystal. That structure has a formation energy of −1.186 eV per atom and 27.8 Å³ per atom, and is listed with 16 atoms in its primitive cell. On its own mesh of k-points, that structure's gap is 0.9 eV in r²SCAN+rVV10 (a full calculation, which looks between those k-points, may find it up to 1 eV narrower, or closed).", "No moments survive from a start with parallel spins.", "The band gap is indirect, from Γ to the zone-boundary point k = (0.5, 0, 0). The least direct gap lies at the zone-boundary point k = (0.5, 0, 0). Here k is in the reciprocal axes of the conventional cell.", "With spin–orbit coupling any gap is at most 0.03 eV."], "on_the_method": {"known_error": "On compounds with a large volume per atom in our tests, it missed measured formation enthalpies by 0.06 eV per atom and volumes by 1.7% on average. Its competing phases and elements may have used any of our builds. Put on one zero, their energies agreed within 0.13 meV per atom in nine of ten, but about one magnetic run in fifty ended in another state."}}, "run_times": {"relaxation_and_ground_state": ["The learned potential PET-MAD, first guess at the structure, which DFT may not use (16 atoms): 18 s on 4 vCPUs (AMD EPYC).", "r²SCAN+rVV10 single point, 4 runs (16 atoms): from 9 s (24 k-points, spin-polarised, light settings) to 14 s (96 k-points) on 16 vCPUs (AMD EPYC), summing to 49 s.", "r²SCAN+rVV10 single point, 2 runs (16 atoms, 24 k-points): 13 s and 14 s (light settings) on 4 vCPUs (AMD EPYC).", "r²SCAN+rVV10 relaxation (16 atoms, 48 k-points, 5 steps): 10 s on 16 vCPUs (AMD EPYC).", "r²SCAN+rVV10 single point with band energies, 3 runs (16 atoms, 48 k-points): from 8 s (bands at 10 k-points) to 35 s (bands at 114 k-points) on 16 vCPUs (AMD EPYC), summing to 56 s.", "r²SCAN+rVV10+SOC single point with band energies (16 atoms, 24 k-points, bands at 12 k-points): 32 s on 16 vCPUs (AMD EPYC).", "r²SCAN+rVV10+SOC single point with density of states (16 atoms, 54 k-points, 432-point k-mesh for the density of states): 16 min on 16 vCPUs (AMD EPYC).", "Together these used 4.9 vCPU-hours."]}}